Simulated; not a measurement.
{"formula": "CaPS4", "space_group": "P-1", "property": "band gap", "method": {"name": "HSE06, without phonons or spin–orbit coupling, but for the values that name the coupling", "program": "dft", "known_error": "In our tests on 150 semiconductors to which it gave 1 to 4 eV, HSE06 missed the measured gap by 0.3 eV on average, and was up to about 1 eV too narrow in ionic ones."}, "notes": ["HSE06's band edges were sought on its k-mesh, at points where the ground state's bands lie at or near their edges, and where its own levels pointed to a narrower gap. So a place that symmetry doesn't fix is usually taken from those bands, and is only rough.", "Coordinates of k are in the reciprocal axes of the conventional cell."], "caution": "The crystal's structure or ground state is in some doubt; see the notes after the results.", "structure": {"cell": {"a": 6.355, "b": 6.76, "c": 7.559, "alpha": 95.67, "beta": 90.94, "gamma": 112.09}, "sites": [["Ca", "2i", 0.017, 0.2413, 0.3441], ["P", "2i", 0.1547, 0.824, 0.2344], ["S", "2i", 0.1424, 0.6367, 0.9807], ["S", "2i", 0.166, 0.2133, 0.7016], ["S", "2i", 0.2917, 0.6925, 0.4119], ["S", "2i", 0.3504, 0.1186, 0.1847]], "relaxed_in": "r²SCAN+rVV10", "starting_structure": "a calculated one from the Alexandria database"}, "values": {"band_gap_eV": 3.44, "gap_type": "indirect", "valence_top_at": "near k = (0.13, 0.27, −0.19)", "conduction_bottom_at": "zone-boundary point k = (0.5, 0, 0)", "least_direct_gap_eV": 3.52, "least_direct_gap_at": "near k = (0.18, 0.26, −0.2)", "band_gap_with_spin_orbit_eV": 3.44}, "ground_state": {"method": "r²SCAN+rVV10", "program": "dft", "energy_above_hull_meV_per_atom": 85, "band_gap_eV": 2.66, "magnetic_order": "none"}, "notes_on_the_results": {"notes": ["Spin–orbit coupling doesn't change the gap in r²SCAN on this structure, and so is taken not to change HSE06's.", "The remaining notes are on the crystal's structure and ground state.", "The crystal's relaxation moved far from the starting structure."]}, "run_times": {"this_property": ["HSE06 single point with band energies (12 atoms, 40 k-points, bands at 9 k-points): 35 s on 16 vCPUs (AMD EPYC).", "r²SCAN single point (12 atoms, 40 k-points): 9 s on 4 vCPUs (AMD EPYC).", "r²SCAN single point (12 atoms, 144 k-points): 9 s on 16 vCPUs (AMD EPYC).", "r²SCAN single point with band energies, 3 runs (12 atoms, 40 k-points): from 9 s (bands at 45 k-points) to 14 s (bands at 126 k-points) on 16 vCPUs (AMD EPYC), summing to 35 s.", "r²SCAN+SOC single point with band energies (12 atoms, 40 k-points, with a search for the band edges over many further k-points): 12 s on 16 vCPUs (AMD EPYC).", "Together these used 25 vCPU-minutes.", "Of these, the runs added for a study of the band edges with spin–orbit coupling (methods run: r²SCAN, r²SCAN+SOC) used 16 vCPU-minutes.", "A calculation may also rest on runs that weren't added for it."]}}